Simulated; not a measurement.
{"formula": "MgMnGeO4", "space_group": "Imma", "property": "magnetic ordering temperature, exchange couplings and magnons", "method": {"name": "r²SCAN linear response, with a classical Monte Carlo", "program": "The DFT code and UppASD 6.0.2"}, "notes": ["The spins are turned slightly, with all the electrons free to relax, and the energy is mapped on E = −Σ J e·e over pairs of unit vectors, so a positive J favours parallel spins.", "The magnons are from linear spin-wave theory without anisotropy.", "The response leaves out the U with which the crystal was relaxed.", "The Curie–Weiss temperature is much rougher than an ordering temperature, and can have the wrong sign where couplings compete.", "A coupling's neighbours are the number of such pairs that an atom of its first site has, on average.", "With the same couplings, quantum spins S would have mean-field and Curie–Weiss temperatures (S + 1)/S times as large as these classical ones.", "The remaining notes are on the crystal's structure and ground state.", "In our tests on oxides of divalent Mn or Ni, the gap in r²SCAN with a U was mostly too narrow, by up to 1.8 eV.", "r²SCAN+U can choose the wrong magnetic order, or give one to a crystal that really has none."], "caution": "Some of these results are doubtful; see the notes after them.", "structure": {"cell": {"a": 5.942, "b": 5.936, "c": 8.698}, "sites": [["Mg", "4e", 0, 0.25, 0.642], ["Mn", "4c", 0.25, 0.25, 0.25], ["Ge", "4a", 0, 0, 0], ["O", "8h", 0, 0.0019, 0.2122], ["O", "8i", 0.2214, 0.25, -0.0016]], "relaxed_in": "r²SCAN+U (U = 1.7 eV on Mn)", "starting_structure": "a guess, made by putting other elements into a known structure and scaling its cell"}, "values": {"neel_temperature_K": 60, "mean_field_temperature_K": 137, "curie_weiss_temperature_K": -156, "model_keeps_the_order": true, "magnon_bandwidth_meV": 15, "fastest_magnon_speed_km_per_s": 6.8, "slowest_magnon_speed_km_per_s": 1.7, "mean_spins_with_what_they_induce_μB": {"Mn": 4.97}, "chief_couplings": [{"pair": "Mn–Mn", "distance_Å": 2.97, "neighbours": 2, "spins": "opposed", "J_meV": -15.4}, {"pair": "Mn–Mn", "distance_Å": 5.27, "neighbours": 4, "spins": "parallel", "J_meV": -0.34}, {"pair": "Mn–Mn", "distance_Å": 5.94, "neighbours": 2, "spins": "parallel", "J_meV": -0.45}, {"pair": "Mn–Mn", "distance_Å": 5.94, "neighbours": 2, "spins": "parallel", "J_meV": -0.06}, {"pair": "Mn–Mn", "distance_Å": 6.05, "neighbours": 4, "spins": "opposed", "J_meV": -1.6}, {"pair": "Mn–Mn", "distance_Å": 6.05, "neighbours": 4, "spins": "opposed", "J_meV": -0.1}]}, "ground_state": {"method": "r²SCAN+U", "program": "dft", "energy_above_hull_meV_per_atom": 95, "magnetic_order": "antiferromagnetic"}, "notes_on_the_results": {"notes": ["In this calculation it is an insulator, with a gap of 0.28 eV. That is judged on a k-mesh, between whose points so narrow a gap may close.", "All of one atom's couplings add up to: Mn +35.3 meV. In such a sum each counts as positive where it favours this order. The model fades them out between 7 and 14 Å, and each sum is of the faded ones, though the chief couplings are given whole. In the model, parallel spins lie 38 meV per spin above this order, with the structure held.", "In the model this order is stable against every small turn, so no spiral, canting or other order lies lower.", "The response is on a k-mesh of 96 points, with a smearing of 0.05 eV.", "For Cr, Mn, Fe and Ni, r²SCAN's couplings are usually too strong (judging by Alaei et al., arXiv:2504.15764). Classical spins order too low, which partly hides that in the temperature.", "The remaining notes are on the crystal's structure and ground state.", "Another structure of this formula, one from the Materials Project in space group Pnma, lies 91 meV per atom below the crystal."]}, "run_times": {"this_property": ["r²SCAN single point (28 atoms, 75 k-points, spin-polarised, light settings): 9 s on 16 vCPUs (AMD EPYC).", "r²SCAN single point with exchange couplings (28 atoms, 96 k-points, spin-polarised): 3.2 min on 16 vCPUs (Intel Xeon).", "UppASD, classical Heisenberg Monte Carlo temperature scan with the model's ground state and spin waves (4 spins and 308 couplings per cell, supercells of some thousands of spins): 1.9 min on 2 vCPUs (Intel Xeon).", "Together these used 57 vCPU-minutes."]}}